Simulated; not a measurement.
{"formula": "Zr3Co2AuAl3", "space_group": "P-62m", "property": "Bader charges", "method": {"name": "r²SCAN, with Bader's analysis of the density", "program": "our DFT code", "known_error": "In our tests on over 100 crystals, our DFT code's and VASP's mean charges of an element differed by 0.01 e in the median, and by about 0.3 e at most, in perchlorates, where our DFT code's match a calculation with all the electrons."}, "notes": ["A Bader charge is not an oxidation state: in a salt it's usually smaller, and in an alloy it also counts how the atoms share the space.", "Our own script averages the atoms' charges, and gives any maximum of the density on a bond between two like atoms of a non-metal or metalloid to those atoms.", "Electrons between the atoms, as in an electride, count as an atom's unless the density has a maximum there.", "The values leave out spin–orbit coupling.", "The remaining notes are on the crystal's structure and ground state.", "r²SCAN puts the magnetic metals Cr, Fe and Co too low in energy beside many of their compounds, so one that has been made can seem unstable, most of all where that element is among its competing phases.", "r²SCAN can give a metal moments that are too large, or that the real one lacks, and can choose the wrong order."], "structure": {"cell": {"a": 7.174, "c": 3.401}, "sites": [["Zr", "3f", 0.4048, 0, 0], ["Co", "2d", "1/3", "2/3", 0.5], ["Au", "1a", 0, 0, 0], ["Al", "3g", 0.7259, 0, 0.5]], "relaxed_in": "r²SCAN", "starting_structure": "a calculated one from the Open Quantum Materials Database"}, "values": {"mean_charges_e": {"Zr": 1.45, "Co": -1.78, "Au": -3.04, "Al": 0.75}, "mean_basin_volumes_Å3": {"Zr": 14.7, "Co": 20.6, "Au": 29.8, "Al": 12.2}}, "ground_state": {"method": "r²SCAN", "program": "our DFT code", "energy_above_hull_meV_per_atom": 25, "magnetic_order": "antiferromagnetic"}, "run_times": {"this_property": ["Our DFT code, r²SCAN single point with Bader charges (9 atoms, 735 k-points, spin-polarised): 28 s on 16 vCPUs (AMD EPYC)."]}}